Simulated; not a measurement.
{"title": "Dissociative adsorption, on bare Ta(110): Pt(MeCp)Me₃ dissociates at its bond to Me", "sort": "dissociative adsorption", "process": "Steps of this sort occur in chemical vapour and atomic layer deposition. These molecules and this surface are one of many combinations that were calculated for comparison, and need not be a working process.", "equation": "Pt(MeCp)Me₃ → Pt(MeCp)Me₂* + Me*", "notation": "A star marks what is bound to the surface. MeCp is methylcyclopentadienyl and Me is methyl.", "surface": "bare Ta(110)", "molecules": ["Pt(MeCp)Me₃, trimethyl(methylcyclopentadienyl)platinum"], "series": [{"series": "on several surfaces: Pt(MeCp)Me₃ dissociates at its bond to Me", "what_changes": "the surface", "here": "bare Ta(110)"}], "method": {"slab": "The slab was cut from the bulk crystal, with 4 atomic layers. The lowest 2 are held at the bulk's places. The cell has r²SCAN+rVV10's own lattice constants. For this record DFT relaxed all but the 32 held atoms of the slab's 64 (Ta₆₄), in a periodic cell of 11.41 by 11.41 Å at 109° (1.23 nm²) that is 27.5 Å high.", "dft": "Plane-wave PAW DFT in our DFT code, with a cutoff of 570 eV (around which the plane waves fade out), a 3×3 mesh of k-points shifted from Γ by 0.5 and 0.5 of a step, Gaussian smearing of 0.2 eV and a dipole correction. Each gas is one molecule in a box, at the same cutoff. Structures were converged on r²SCAN+rVV10's own forces, to 0.03 eV/Å unless a doubt says otherwise, by our optimiser, in which a learned potential only chooses the next point. Each energy is then a single point with a search for lower electronic states, magnetic ones included. The values in rev-vdW-DF2 and RPBE are such single points on r²SCAN+rVV10's structures, and not those methods' own minima or saddles. RPBE has no dispersion term, so can put a state that dispersion binds, as it does a large adsorbed molecule, far too high.", "search": "Paths were searched with the potential PET-MAD (PET-MAD-S 1.6, learned from r²SCAN without spin), with D3(BJ) added. From 8 choices of reacting atoms it relaxed 336 poses with the bonds half made, tried to climb from 50 of them to saddles, and drove the bonds from 30 other starts, and found 39 paths, repeats included. The choices were of these sorts: over one Ta atom; with the molecule's Pt brought to a Ta atom bonded to ten Ta, and its C to a Ta atom bonded to ten Ta; with only the ligand brought to a Ta atom bonded to ten Ta. A second learned potential made 183 further searches for saddles and relaxed 200 poses of the adsorbed gas. 6 of the lowest paths were then tried in DFT. The record gives one that runs downhill from the gas if there is one, and otherwise the lowest, preferring those without side reactions. Each saddle has a negative curvature in DFT, and was followed down on both sides. A lower path, or another reaction altogether, may exist. Any barrier between the gas and the path's start wasn't searched for in DFT.", "zero_point_terms": "They are harmonic, from the vibrations of 6 atoms at and around the reacting bonds, with all the others held. Each is for r²SCAN+rVV10's own states, and needn't suit a method whose value is between others. None is given for a value whose free molecule isn't wholly among those atoms.", "warnings": "The optimiser's points go through the program's interface for dynamics, which can warn of a trajectory's energy whenever the search jumps to an unrelated structure. A real change of electronic state at a given structure shows against its single point, and is then listed as a doubt."}, "known_errors": ["This sort of step missed our check against measurements. Against 10 barriers from the gas to the dissociation of H₂, CH₄ and NH₃ on elemental metals, derived from experiments, r²SCAN+rVV10 was off by 0.34 eV on average (55% of their mean size), and too low in 9. Of 24 differences over 0.3 eV between those cases, r²SCAN+rVV10 had the right sign in 24, and was off by 0.26 eV (35%) on average. Most of the references are for a rigid face, where ours relaxes. That of H₂ on Ru is on the way in from the gas, where ours is a later saddle. No precursor was checked.", "In 97 random steps of this kind, searched with one potential, a second search with twice the tries found a path more than 0.1 eV lower, or one with no barrier, in 16, where barriers averaged 0.9 eV. Three slower ones hadn't ended, and neither search can find a mechanism that wasn't among its routes.", "On our structures, mostly of non-metals, VASP's single points repeated 133 of r²SCAN+rVV10's barriers to 0.008 eV on average (1% of their mean size), and 159 reaction energies to 0.012 eV (1%). A finer k-mesh moved such values by under 0.01 eV on average (under 1%), and by 0.17 eV at most.", "Energies are electronic ones, extrapolated to no smearing, with no zero-point, thermal or entropy terms and no spin–orbit coupling. They hold for this slab and coverage, and the slab's size wasn't varied for this case."], "doubts": ["Some of these results are doubtful; see the notes after them."], "reacting_bonds": {"site_and_mechanism": "with only the ligand brought to a Ta atom bonded to ten Ta", "bonds_to_break": ["Pt65–C83"], "pairs_that_the_search_drew_together": ["C83–Ta50"]}, "outcome": "One saddle was found on the path.", "values": [{"quantity": "barrier", "definition": "The energy of the saddle less that of the adsorbed complex. The path itself starts 4.80 eV above the latter, and no barrier between those two was calculated.", "eV": null, "withheld_because": ["In the adsorbed complex, Pt65–C66, Pt65–C67, Pt65–C69 and Pt65–C71 parted, so that isn't a state of the whole gas."]}, {"quantity": "saddle's energy from the gas", "definition": "The energy of the saddle less that of the reactants apart. It's negative where the saddle lies below the gas's level.", "eV": {"r²SCAN+rVV10": -0.85, "rev-vdW-DF2": -0.52, "RPBE": 0.59}, "agreement": "The slab's 2 methods with dispersion agree on the sign, and span 0.33 eV, or 39% of r²SCAN+rVV10's value. RPBE, without dispersion, has the opposite sign to r²SCAN+rVV10."}, {"quantity": "reverse barrier", "definition": "The energy of the saddle less that of the path's end.", "eV": {"r²SCAN+rVV10": 2.35, "rev-vdW-DF2": 2.03, "RPBE": 1.34}, "agreement": "The slab's 2 methods with dispersion span 0.32 eV, or 14% of r²SCAN+rVV10's value.", "zero_point_term_to_add_eV": {"r²SCAN+rVV10": -0.01}}, {"quantity": "adsorption energy", "definition": "The energy of the adsorbed complex less that of the reactants apart. In that state a ligand has largely left its centre, so the gas isn't merely adsorbed. Only places near the reacting sites were searched.", "eV": null, "withheld_because": ["In the adsorbed complex, Pt65–C66, Pt65–C67, Pt65–C69 and Pt65–C71 parted, so that isn't a state of the whole gas."]}, {"quantity": "reaction energy", "definition": "The energy of the path's end less that of the reactants apart. It's negative where the step releases energy. The product is the minimum in which this path ends, and may not be the lowest.", "eV": {"r²SCAN+rVV10": -3.2, "rev-vdW-DF2": -2.56, "RPBE": -0.75}, "agreement": "The slab's 2 methods with dispersion agree on the sign, and span 0.64 eV, or 20% of r²SCAN+rVV10's value. RPBE, without dispersion, has the same sign as r²SCAN+rVV10."}], "rate_constants": {"about": "log₁₀ of rates in s⁻¹ over one saddle at one site, by harmonic transition-state theory. Each takes its method's energies, and r²SCAN+rVV10's quantum vibrations of the atoms that the zero-point terms cover, with those under 50 cm⁻¹ raised to that. The spread is that of the methods with dispersion. It isn't the whole error, since tunnelling, other paths, anharmonic motion and the other atoms' entropy are left out. None is given where a barrier is too low for the theory, or from a molecule that the method binds by under 3kT. They haven't been checked against measurements, and aren't rates of growth or etching.", "tables": [{"of": "Backwards from the path's end over the saddle.", "rates": [{"celsius": 100, "log10_per_second": {"r²SCAN+rVV10": -19.1, "rev-vdW-DF2": -14.7, "RPBE": -5.4}, "spread_in_decades": 4.4}, {"celsius": 200, "log10_per_second": {"r²SCAN+rVV10": -12.3, "rev-vdW-DF2": -8.9, "RPBE": -1.6}, "spread_in_decades": 3.4}, {"celsius": 300, "log10_per_second": {"r²SCAN+rVV10": -8.0, "rev-vdW-DF2": -5.2, "RPBE": 0.9}, "spread_in_decades": 2.8}, {"celsius": 400, "log10_per_second": {"r²SCAN+rVV10": -4.9, "rev-vdW-DF2": -2.5, "RPBE": 2.7}, "spread_in_decades": 2.4}]}]}, "notes": ["In the potential, 7 of the 39 paths that were found reached the product with no saddle."], "states": {"about": "All of these are r²SCAN+rVV10's, unless a key names another method. An atom's number is its place in the cell, and a bonded neighbour is any atom within about 1.3 times the sum of the covalent radii, which at a saddle can be a mere contact. Energies count from the surface before the step, with any arriving gas far away. An imaginary wavenumber is from DFT's curvature along a direction that the optimiser's model gave, so its size is a lower limit. Stiff vibrations are the harmonic ones above 1300 cm⁻¹, of the atoms around the reacting bonds alone. Where a molecule has no bound empty level, its LUMO is a state of its box. A d band's centre is taken from 10 eV below the Fermi level to 5 eV above. The dipole is the whole cell's, and is positive where its positive end is on top.", "in_order": [{"state": "the surface before the step", "is": "a minimum", "bonded_neighbours_Å": {"Ta50": "10 Ta at 2.78 to 3.30"}, "bader_charges_e": {"Ta50": -0.13}, "work_function_eV": 4.98, "d_band_centres_from_the_fermi_level_eV": {"Ta50": 0.65}, "dipole_e_Å": 0.04}, {"state": "the arriving gas", "is": "a molecule of PtC₉H₁₆", "lengths_Å": {"Pt65–C83": 2.06}, "stiff_vibrations_per_cm": [1458, 1469, 3021, 3104, 3115], "bonded_neighbours_Å": {"Pt65": "8 C at 2.06 to 2.35", "C83": "H86 1.09, H84 1.09, H85 1.09, Pt65 2.06"}, "bader_charges_e": {"Pt65": 0.55, "C83": -0.07}, "homo_lumo_gap_eV": {"r²SCAN+rVV10": 4.37}}, {"state": "the adsorbed complex", "is": "a minimum off the path, which may lie at another site", "lengths_Å": {"Pt65–C83": 2.1, "C66–Ta49": 2.12, "C70–Ta50": 2.19}, "stiff_vibrations_per_cm": [1345, 1447, 2305, 3019, 3084], "bonded_neighbours_Å": {"Ta49": "C66 2.12, C71 2.38, C67 2.52, 10 Ta at 2.81 to 3.39", "Ta50": "C70 2.19, C69 2.38, C71 2.43, 10 Ta at 2.83 to 3.39, Pt65 2.97", "Pt65": "C87 2.09, C83 2.10, C79 2.11, C70 2.35, Ta51 2.72, Ta62 2.74, Ta50 2.97, Ta63 3.16", "C66": "H72 1.09, C71 1.50, C67 1.50, Ta49 2.12", "C70": "H77 1.10, C69 1.54, C71 1.55, Ta50 2.19, Pt65 2.35", "C83": "H84 1.09, H86 1.09, H85 1.15, Pt65 2.10, Ta51 2.50"}, "bader_charges_e": {"Ta49": 0.49, "Ta50": 0.7, "Pt65": -0.05, "C66": -0.29, "C70": -0.32, "C83": -0.31, "sum over the atoms from the gas": -2.95}, "work_function_eV": 3.61, "dipole_e_Å": 0.95, "other_bonds_since_the_reactants": "Ta49–C66, Ta49–C67, Ta49–C71, Ta50–Pt65, Ta50–C69, Ta50–C70, Ta50–C71, Ta51–Pt65 and 11 more formed, and Pt65–C66, Pt65–C67, Pt65–C69 and Pt65–C71 parted"}, {"state": "the path's start", "is": "a minimum", "energy_eV": -0.97, "lengths_Å": {"Pt65–C83": 2.06, "C83–Ta50": 2.65}, "other_bonds_since_the_reactants": "Ta50–H86, Ta54–C83, Ta54–H84, Ta55–C83 and Ta55–H84 formed"}, {"state": "the saddle", "is": "a saddle", "energy_eV": -0.85, "lengths_Å": {"Pt65–C83": 2.14, "C83–Ta50": 2.73}, "imaginary_wavenumber_per_cm": 170, "stiff_vibrations_per_cm": [2518, 2709, 2817], "bonded_neighbours_Å": {"Ta50": "H86 2.16, C83 2.73, 10 Ta at 2.79 to 3.36", "Pt65": "8 C at 2.07 to 2.34", "C83": "H86 1.11, H84 1.12, H85 1.12, Pt65 2.14, Ta54 2.70, Ta50 2.73, Ta55 2.74"}, "bader_charges_e": {"Ta50": -0.02, "Pt65": 0.56, "C83": -0.36, "sum over the atoms from the gas": -0.14}, "work_function_eV": 3.54, "dipole_e_Å": 1.01, "other_bonds_since_the_reactants": "Ta50–H86, Ta54–C83, Ta54–H84, Ta55–C83 and Ta55–H85 formed"}, {"state": "the path's end", "is": "a minimum", "energy_eV": -3.2, "lengths_Å": {"Pt65–C83": 3.63, "C83–Ta50": 2.4}, "stiff_vibrations_per_cm": [1319, 1359, 2691, 2721, 2858], "bonded_neighbours_Å": {"Ta50": "H86 2.25, C83 2.40, 10 Ta at 2.78 to 3.30", "Pt65": "C79 2.07, C87 2.08, C71 2.30, C70 2.30, C69 2.41, C66 2.46, Ta53 2.93, Ta54 3.00, Ta58 3.33", "C83": "H84 1.11, H86 1.12, H85 1.12, Ta55 2.37, Ta50 2.40, Ta54 2.46"}, "bader_charges_e": {"Ta50": 0.14, "Pt65": 0.01, "C83": -0.71, "sum over the atoms from the gas": -1.36}, "work_function_eV": 3.34, "dipole_e_Å": 1.14, "other_bonds_since_the_reactants": "Ta50–H86, Ta53–Pt65, Ta53–C79, Ta53–H80, Ta53–H81, Ta54–Pt65, Ta54–C83, Ta55–C83 and 2 more formed"}]}, "structures": {"about": "Positions in Å of the reacting groups and the atoms that hold them, with the vacuum along +z. The slab is periodic in its plane, so two bonded atoms may be printed a cell apart. The minima and saddles are r²SCAN+rVV10's.", "the path's start": "Ta50 2.82 8.03 12.93; Ta53 6.69 5.36 12.89; Ta54 5.80 8.00 12.90; Ta55 4.78 10.81 12.93; Ta58 8.59 8.05 12.89; Pt65 4.48 9.34 16.86; C66 5.33 9.74 18.89; C67 6.33 8.95 18.21; C68 6.79 7.58 18.58; C69 6.79 9.71 17.11; C70 6.13 10.99 17.12; C71 5.25 11.01 18.23; H72 4.81 9.45 19.79; H73 7.23 7.07 17.72; H74 5.97 6.97 18.96; H75 7.55 7.64 19.37; H76 7.51 9.38 16.37; H77 6.27 11.78 16.40; H78 4.59 11.82 18.50; C79 3.67 7.45 17.04; H80 4.46 6.72 16.84; H81 2.85 7.29 16.34; H82 3.29 7.33 18.06; C83 4.35 9.08 14.82; H84 5.40 9.45 14.49; H85 3.46 9.68 14.42; H86 4.27 7.96 14.63; C87 2.52 10.00 16.78; H88 2.52 10.98 16.28; H89 1.90 9.31 16.21; H90 2.13 10.10 17.79", "the saddle": "Ta50 2.83 8.05 12.91; Ta53 6.67 5.37 12.90; Ta54 5.77 8.03 12.90; Ta55 4.76 10.80 12.92; Ta58 8.57 8.06 12.89; Pt65 4.64 9.17 17.08; C66 5.59 9.60 19.05; C67 6.57 8.84 18.32; C68 7.08 7.49 18.68; C69 6.94 9.61 17.19; C70 6.24 10.87 17.24; C71 5.43 10.87 18.39; H72 5.13 9.31 19.99; H73 7.44 6.95 17.79; H74 6.31 6.88 19.15; H75 7.91 7.57 19.38; H76 7.63 9.30 16.42; H77 6.31 11.66 16.50; H78 4.76 11.66 18.70; C79 4.01 7.20 17.19; H80 4.80 6.57 16.78; H81 3.09 7.03 16.62; H82 3.83 6.95 18.23; C83 4.35 9.02 14.96; H84 5.40 8.66 14.84; H85 4.07 10.09 14.82; H86 3.50 8.30 14.96; C87 2.63 9.66 17.16; H88 2.52 10.69 16.81; H89 2.04 9.00 16.53; H90 2.28 9.58 18.19", "the path's end": "Ta50 2.84 8.10 12.92; Ta53 6.71 5.39 13.20; Ta54 5.72 8.05 13.08; Ta55 4.77 10.77 12.90; Ta58 8.56 8.05 13.01; Pt65 6.83 7.00 15.66; C66 7.94 7.27 17.83; C67 9.02 7.14 16.92; C68 10.09 6.12 16.94; C69 8.89 8.20 15.97; C70 7.74 9.00 16.31; C71 7.15 8.39 17.45; H72 7.74 6.60 18.66; H73 10.36 5.81 15.93; H74 9.80 5.24 17.52; H75 11.00 6.53 17.40; H76 9.66 8.50 15.25; H77 7.46 9.93 15.85; H78 6.27 8.75 17.96; C79 6.77 4.94 15.39; H80 7.65 4.47 14.80; H81 5.79 4.54 14.99; H82 6.88 4.46 16.36; C83 4.16 9.21 14.58; H84 4.95 8.72 15.18; H85 4.15 10.26 14.97; H86 3.20 8.82 15.01; C87 4.90 6.61 16.33; H88 4.50 7.49 16.83; H89 4.22 6.34 15.52; H90 4.95 5.78 17.04"}, "notes_on_the_results": {"doubts": ["The path's start lies 4.80 eV above the adsorbed complex. No path up to it was converged, so a higher saddle may lie there. Or a much easier way may start from that complex."]}, "run_times": ["search for the step's paths with the learned potential PET-MAD and D3(BJ), 2 runs (90 atoms): 2,964 to 3,394 s each on 16 vCPUs (Intel Xeon).", "first guesses at the step's saddles with the learned potential PET-MAD and D3(BJ), 2 runs (90 atoms): 227 to 302 s each on 16 vCPUs (Intel Xeon).", "searches for saddles and their ends with a learned potential, and not DFT, 6 runs (90 atoms): 22 to 826 s each on one shared H100.", "turning groups about their bonds, with no energies, 2 runs: 2 to 3 s each on 4 vCPUs (AMD EPYC, Intel Xeon).", "relaxations with a learned potential, and not DFT, 3 runs (90 atoms): 13 to 76 s each on one shared H100.", "checks of the proposed structures with the learned potential PET-MAD and D3(BJ), 3 runs (90 atoms): 16 to 175 s each on 8 vCPUs (AMD EPYC, Intel Xeon).", "r²SCAN+rVV10 relaxation in our DFT code, with the learned potential PET-MAD choosing the steps, 11 runs (64 to 90 atoms): 225 to 3,408 s each on 16 vCPUs (AMD EPYC, AMD EPYC 9755, Intel Xeon).", "r²SCAN+rVV10 single point in our DFT code, with a search for lower electronic states (64 atoms): 1,790 s on 16 vCPUs (AMD EPYC).", "r²SCAN+rVV10 relaxation of a molecule in our DFT code, with the learned potential PET-MAD choosing the steps (26 atoms): 58 s on 8 vCPUs (AMD EPYC).", "r²SCAN+rVV10 single point of a molecule in our DFT code, with a search for lower electronic states (26 atoms): 50 s on 8 vCPUs (AMD EPYC).", "r²SCAN+rVV10 search for saddles and their ends in our DFT code, with the learned potential PET-MAD choosing the steps, 2 runs (90 atoms): 54,124 to 54,639 s each on 16 vCPUs (Intel Xeon).", "a run of our DFT code that needed more memory, 17 runs (90 atoms): 819 to 4,919 s each on 16 vCPUs (AMD EPYC 9755, Intel Xeon).", "r²SCAN+rVV10 single point in our DFT code, with a search for lower electronic states, 13 runs (90 atoms): 942 to 2,569 s each on 32 vCPUs (AMD EPYC, AMD EPYC 9755, Intel Xeon, Intel Xeon 6975P-C).", "search for the lowest product with the learned potential PET-MAD and D3(BJ) (90 atoms): 505 s on 16 vCPUs (AMD EPYC).", "rev-vdW-DF2 single point of a molecule in our DFT code, with a search for lower electronic states (26 atoms): 46 s on 8 vCPUs (AMD EPYC).", "RPBE single point of a molecule in our DFT code, with a search for lower electronic states (26 atoms): 22 s on 8 vCPUs (AMD EPYC).", "rev-vdW-DF2 single point in our DFT code, with a search for lower electronic states (64 atoms): 2,337 s on 16 vCPUs (Intel Xeon).", "RPBE single point in our DFT code, with a search for lower electronic states, 3 runs (64 to 90 atoms): 893 to 2,089 s each on 16 vCPUs (AMD EPYC, Intel Xeon).", "rev-vdW-DF2 single point in our DFT code, with a search for lower electronic states, 2 runs (90 atoms): 441 to 468 s each on 32 vCPUs (AMD EPYC).", "r²SCAN+rVV10 force constants by finite differences in our DFT code, 6 runs (64 to 90 atoms): 547 to 7,104 s each on 16 vCPUs (AMD EPYC, AMD EPYC 9755, Intel Xeon).", "r²SCAN+rVV10 force constants by finite differences in our DFT code, 2 runs (26 atoms): 232 to 620 s each on 8 vCPUs (AMD EPYC, AMD EPYC 9755).", "rev-vdW-DF2 single points on 3 structures in our DFT code, with a search for lower electronic states (90 atoms): 5,238 s on 32 vCPUs (AMD EPYC 9755).", "RPBE single points on 3 structures in our DFT code, with a search for lower electronic states (90 atoms): 3,084 s on 32 vCPUs (AMD EPYC 9755)."]}